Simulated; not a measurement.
{"formula": "Hg2Co2O2(SO4)2·H2O", "space_group": "Pbcm", "property": "magnetic ground state among collinear orders", "method": {"name": "r²SCAN+U (U = 2.3 eV on Co)", "program": "dft", "known_error": "On oxides and halides with a U in our tests, it told rightly whether a magnet has a net moment or is an antiferromagnet in 158 of 184, missed measured ordered moments by 0.3 μB on average, and gave an order to 10 of 11 that really have none. Its competing phases and elements may have used any of our builds. Put on one zero, their energies agreed within 0.13 meV per atom in nine of ten, but about one magnetic run in fifty ended in another state."}, "notes": ["The moments are spins alone, and a site's is that within a sphere whose radius is about 0.4 of its atom's shortest bond.", "The values with spin–orbit coupling rest on a further run, with no atom moved and the spins started along c. All the others leave it out.", "In our tests on oxides, the gap in r²SCAN with a U missed measured ones by 0.5 eV on average, and was about as often too wide as too narrow."], "caution": "Some of these results are doubtful; see the notes after them.", "values": {"magnetic_order": "antiferromagnetic", "kind_of_order_is_decided_in_this_method": true, "net_moment_μB_per_formula_unit": 0.0, "site_moments_μB": {"Co": [2.62, -2.62]}, "with_spin_orbit": {"sizes_of_spin_moments_μB": {"Co": 2.62}}, "without_it_on_the_same_k_points": {"sizes_of_spin_moments_μB": {"Co": 2.62}}, "list_of_orders": [{"order": "the ground state's order (spins opposed in all of the Co–Co pairs at 3.24 Å, all at 3.75 Å, none at 5.04 Å and all at 6.11 Å)", "energy_meV_per_magnetic_atom": -3.3}, {"order": "spins opposed in all of the Co–Co pairs at 3.24 Å, all at 3.75 Å, none at 5.04 Å and none at 6.11 Å", "energy_meV_per_magnetic_atom": -2.7}, {"order": "spins opposed in all of the Co–Co pairs at 3.24 Å, none at 3.75 Å, all at 5.04 Å and all at 6.11 Å", "energy_meV_per_magnetic_atom": -2.4}, {"order": "spins opposed in none of the Co–Co pairs at 3.24 Å, all at 3.75 Å, none at 5.04 Å and all at 6.11 Å", "energy_meV_per_magnetic_atom": -2.2}, {"order": "parallel spins", "energy_meV_per_magnetic_atom": 0}]}, "structure": {"cell": {"a": 6.106, "b": 11.285, "c": 13.042}, "sites": [["Hg", "4d", 0.0267, 0.1726, 0.25], ["Hg", "4d", 0.2959, 0.9221, 0.25], ["Co", "8e", 0.4775, 0.6694, 0.1257], ["H", "8e", 0.1922, 0.6914, 0.5296], ["S", "8e", 0.2325, 0.0884, 0.578], ["O", "4c", 0.7046, 0.25, 0], ["O", "4d", 0.2827, 0.7378, 0.25], ["O", "4d", 0.3357, 0.1034, 0.25], ["O", "8e", 0.0077, 0.13, 0.5964], ["O", "8e", 0.253, 0.5336, 0.1192], ["O", "8e", 0.2871, 0.0914, 0.0323], ["O", "8e", 0.3871, 0.1649, 0.6364]], "relaxed_in": "r²SCAN+U (U = 2.3 eV on Co)", "starting_structure": "a measured one from the Crystallography Open Database"}, "ground_state": {"method": "r²SCAN+U", "program": "dft", "energy_above_hull_meV_per_atom": 0}, "notes_on_the_results": {"notes": ["By their coarse meshes of k-points, the list's energies can be several meV off.", "Spins are opposed in all of the Co–Co pairs at 3.24 Å and in all at 3.75 Å.", "This is the lowest state found from 38 collinear starts. The list's distances and energies, per Co, are from rougher runs with fewer k-points, on the structure relaxed from parallel spins. With the full k-points, and relaxed only where that promised a gain, this state lies 3.3 meV per Co below parallel spins. Relaxing this order promised next to no gain, so its structure is the one to which the parallel start relaxed. The list leaves out further states, from −2.2 up.", "The electrons with a U may settle in several states, and this is the lowest that a search found in this cell."]}}